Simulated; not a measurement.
{"molecule": "Co(C2Me2)(CO)(NO)", "what": "The cross section and rate for the ionisation of (2-butyne)(carbonyl)(nitrosyl)cobalt by electrons, with its polarisability, in the gas", "formula": "C5H6CoNO2", "ligands": {"C2Me2": "2-butyne", "CO": "carbonyl", "NO": "nitrosyl"}, "about": "Each species is calculated as one molecule in vacuum, in its lowest form found. Molecules are chosen to fill series, and some have never been made.", "series": ["The ions of Co(CO)(NO)L (L neutral), in the gas"], "method": {"structure": "The lowest form found of the neutral, a singlet, from starts that the learned potential OrbMol-v2 proposed. It was relaxed in ωB97X-D3(BJ), in PySCF.", "cross_section": "The binary-encounter-Bethe (BEB) model of Kim and Rudd (Phys. Rev. A 50, 3954), a formula with no fitted constant, on the binding and kinetic energies of Hartree–Fock orbitals from PySCF 2.15.1. Those are in def2-TZVP. The level with the largest share (47%) of the orbital that ωB97X-D3(BJ)'s ion lacks is moved to ωB97M-V's vertical ionisation energy, as is any that lies above that, and the others keep Hartree–Fock's energies, which are often too deep. The rates depend strongly on those levels, so they're rougher than the peak. It's the total over all the ions that a collision gives, but leaves out excitation followed by autoionisation. Orbitals of like energies are listed together. Atoms beyond Ne have that basis uncontracted, and SBKJC core potentials, after Huo and Kim (Chem. Phys. Lett. 319, 576). Ionisation from those cores is left out.", "on_G₀W₀'s_levels": "The same sum, on ωB97X-D3(BJ)'s orbitals in that basis, with their binding energies from PySCF's G₀W₀ (density-fitted, by analytic continuation), and with no level moved. Each estimates a band of the photoelectron spectrum, without spin–orbit coupling, though beyond about 20 eV a real band often breaks up into satellites. Levels that DFT puts deeper than 40 eV only keep DFT's energies, and are marked so. A level's make-up is Löwdin's, in the free atoms' orbitals. Each spin has levels of its own, which only roughly stand for the ion's multiplets.", "dipole_and_polarisability": "ωB97M-V without its VV10 term, in PySCF, with all electrons in x2c-TZVPPall and diffuse functions. The polarisability is the electronic part alone, from the dipole in small static fields."}, "checks_against_measurements": ["On 1 measured peak cross section of a transition metal's compound, BEB on Hartree–Fock's levels is off by 0.30 Å² (2.0%), but that is too few to judge. BEB on G₀W₀'s levels is off by 9.7%.", "The rates, and the cross sections away from the peak, aren't checked.", "On 23 measured first photoelectron bands of transition metals' compounds (mostly closed shells), G₀W₀ is off by a mean of 0.25 eV (2.6%) and at most 0.7 eV, which passes the limit of 5% that was set beforehand. Their deeper levels aren't checked.", "On 16 measured polarisabilities (of hydrides, halides, three metallocenes and OsO4), ωB97M-V is off by a mean of 0.31 Å³ (3.6%), which passes the limit of 6% that was set beforehand, as do its trends. It had no case like this one, so this counts as unchecked."], "doubts": ["Some of these results are doubtful; see the notes after them."], "vertical_ionisation_energy_eV": {"ωB97M-V": 7.34, "PBE0-D3(BJ)": 7.32, "r²SCAN-D4": 7.44, "B2GP-PLYP-D3(BJ)": 7.68}, "Hartree–Fock_orbitals_[binding_eV,kinetic_eV,electrons]": [[8.6, 63.4, 1], [9.4, 72.3, 2], [10.3, 37.6, 1], [10.4, 44.0, 1], [10.7, 31.7, 1], [11.8, 62.3, 1], [13.3, 56.1, 1], [13.3, 70.6, 1], [13.3, 178.4, 1], [13.6, 147.2, 1, "moved to the ionisation energy"], [14.0, 106.3, 1], [15.6, 87.5, 1], [15.7, 26.6, 1], [15.8, 28.5, 2], [15.8, 54.5, 1], [15.9, 101.9, 1], [16.2, 42.8, 2], [16.3, 25.4, 1], [16.5, 32.5, 1], [16.7, 41.0, 1], [16.7, 168.8, 1], [17.7, 86.3, 1], [17.8, 50.6, 1], [18.2, 79.2, 1], [18.2, 96.2, 1], [18.3, 56.1, 3], [18.7, 47.5, 1], [18.7, 207.2, 1], [18.9, 56.8, 2], [19.1, 113.5, 1], [19.3, 53.3, 1], [20.5, 126.8, 1], [22.7, 91.3, 1], [23.0, 71.9, 2], [25.4, 42.2, 2], [26.5, 71.7, 1], [27.3, 36.3, 2], [29.7, 43.0, 2], [39.1, 73.1, 1], [41.8, 77.6, 3], [77.1, 113.5, 3], [85.6, 116.1, 2], [87.1, 116.6, 1], [121.0, 60.1, 1], [128.6, 61.0, 1], [306.9, 435.9, 10], [424.4, 601.9, 2], [561.5, 794.4, 4]], "BEB_cross_section_Å²": {"8 eV": 0.0262, "10 eV": 0.243, "12 eV": 0.875, "15 eV": 2.05, "20 eV": 4.76, "30 eV": 9.85, "50 eV": 14.9, "70 eV": 16.5, "100 eV": 16.9, "200 eV": 14.5, "500 eV": 9.12, "1000 eV": 5.71}, "its_peak": {"eV": 91, "Å²": 16.9}, "BEB_rate_coefficient_for_Maxwellian_electrons_m³_per_s": {"kT = 2 eV": {"value": 4.5e-16, "with_the_methods'_highest_and_lowest_ionisation_energies": [4.3e-16, 4.5e-16]}, "kT = 3 eV": {"value": 3.1e-15, "with_the_methods'_highest_and_lowest_ionisation_energies": [3e-15, 3.1e-15]}, "kT = 5 eV": {"value": 1.9e-14, "with_the_methods'_highest_and_lowest_ionisation_energies": [1.9e-14, 1.9e-14]}, "kT = 10 eV": {"value": 1e-13, "with_the_methods'_highest_and_lowest_ionisation_energies": [1e-13, 1e-13]}}, "on_G₀W₀'s_levels": {"G₀W₀_levels_[binding_eV,kinetic_eV,electrons,make-up]": [[7.9, 98.7, 1, "30% N 2p, 29% Co 3d"], [8.0, 156.4, 1, "69% Co 3d"], [8.2, 103.2, 1, "37% Co 3d, 26% O 2p"], [8.6, 135.3, 2, "60% Co 3d"], [8.7, 167.5, 1, "73% Co 3d"], [8.9, 94.1, 1, "60% C 2p, 29% Co 3d"], [9.0, 106.0, 1, "38% C 2p, 34% Co 3d"], [9.2, 146.0, 1, "60% Co 3d"], [9.2, 183.7, 1, "84% Co 3d"], [10.3, 47.6, 1, "74% C 2p"], [10.7, 62.5, 1, "65% C 2p"], [10.9, 115.2, 1, "44% Co 3d, 40% C 2p"], [10.9, 149.1, 1, "66% Co 3d, 22% C 2p"], [14.8, 28.0, 4, "60% C 2p, 34% H 1s"], [14.8, 61.0, 1, "44% O 2p, 39% N 2p"], [15.0, 37.7, 3, "66% C 2p"], [15.0, 42.1, 1, "55% C 2p"], [15.1, 27.6, 2, "66% C 2p, 26% H 1s"], [15.1, 55.3, 1, "37% O 2p, 27% N 2p"], [15.5, 56.4, 1, "33% C 2p, 32% O 2p"], [15.7, 61.8, 2, "40% O 2p, 29% C 2p"], [15.9, 53.3, 3, "60% O 2p, 32% C 2p"], [16.4, 45.6, 2, "43% C 2p"], [16.4, 54.2, 2, "47% O 2p, 36% N 2p"], [16.5, 65.6, 1, "32% O 2p"], [17.1, 70.7, 1, "42% O 2p, 21% N 2p"], [19.0, 69.5, 2, "49% O 2p, 22% C 2s"], [20.6, 75.2, 1, "37% N 2s, 21% O 2s"], [22.1, 51.5, 1, "30% C 2p, 29% C 2s"], [22.2, 42.5, 1, "37% C 2s, 37% C 2p"], [22.3, 66.7, 1, "30% N 2s"], [23.9, 37.3, 2, "53% C 2s, 26% H 1s"], [25.3, 43.2, 2, "75% C 2s"], [34.9, 77.9, 3, "54% O 2s"], [35.9, 77.4, 1, "49% O 2s, 26% N 2s"], [67.6, 113.9, 3, "99% Co 3p", "DFT's"], [69.3, 114.9, 2, "100% Co 3p", "DFT's"], [70.6, 114.8, 1, "99% Co 3p", "DFT's"], [106.7, 60.2, 2, "97% Co 3s", "DFT's"], [280.8, 435.4, 10, "99% C 1s", "DFT's"], [395.3, 601.4, 2, "100% N 1s", "DFT's"], [525.2, 793.7, 4, "100% O 1s", "DFT's"]], "BEB_cross_section_Å²": {"8 eV": 0.0072, "10 eV": 0.498, "12 eV": 1.36, "15 eV": 2.68, "20 eV": 6.47, "30 eV": 12.5, "50 eV": 18.2, "70 eV": 20.0, "100 eV": 20.3, "200 eV": 17.3, "500 eV": 10.9, "1000 eV": 6.85}, "its_peak": {"eV": 89, "Å²": 20.4}, "BEB_rate_coefficient_for_Maxwellian_electrons_m³_per_s": {"kT = 2 eV": 6.8e-16, "kT = 3 eV": 4.4e-15, "kT = 5 eV": 2.6e-14, "kT = 10 eV": 1.3e-13}, "agreement": "Its first level, at 7.88 eV, is 7% above ωB97M-V's vertical ionisation energy. Its peak is 20% above that on Hartree–Fock's levels, and its rate at kT = 3 eV is 43% above theirs."}, "in_ωB97M-V": {"dipole_moment_D": 3.02, "mean_polarisability_Å³": 16.6}, "atoms_in_ωB97X-D3(BJ)_Å": "Co 0.000 0.000 0.000; C -1.756 -1.588 2.151; C -0.497 -1.160 1.493; C 0.762 -1.141 1.345; C 2.156 -1.518 1.679; H -2.420 -2.092 1.432; H -1.550 -2.281 2.980; H -2.301 -0.719 2.550; H 2.745 -0.624 1.933; H 2.186 -2.215 2.531; H 2.642 -1.995 0.814; C -1.723 0.435 -0.382; O -2.814 0.683 -0.597; N 1.161 0.707 -0.995; O 1.948 1.204 -1.694", "notes_on_the_results": {"doubts": ["In ωB97M-V, Co(C2Me2)(CO)(NO) is a mixture of spins (⟨S²⟩ is 0.96, against 0.00 for a pure singlet), and no energy is corrected for that.", "In ωB97M-V, Co(C2Me2)(CO)(NO)⁺ at the neutral's structure is a mixture of spins (⟨S²⟩ is 1.34, against 0.75 for a pure doublet), and no energy is corrected for that."]}, "run_times": ["ωB97X-D3(BJ) relaxations of a neutral species, with its vibrations, and its single points in four functionals and with spin–orbit coupling, and its ions at that structure, its Hartree–Fock orbitals and its dipole in small fields, in PySCF (15 atoms): 2,125 s on 8 vCPUs (AMD EPYC).", "ωB97X-D3(BJ) single points of a neutral and its cation, with the neutral's Hartree–Fock orbitals and G0W0 levels, in PySCF (15 atoms): 423 s on 8 vCPUs (AMD EPYC)."]}